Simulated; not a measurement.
{"molecule": "SnH3(NH2)", "what": "The cross section and rate for the ionisation of amidotrihydridotin by electrons, with its polarisability, in the gas", "formula": "H5NSn", "ligands": {"NH2": "amido"}, "about": "Each species is calculated as one molecule in vacuum, in its lowest form found. Molecules are chosen to fill series, and some have never been made.", "series": ["The ions of MH3(NH2), in the gas", "The ions of Sn(NH2)X3, in the gas", "The ions of SnH3X, in the gas", "The ions of SnHₙ(NH2), in the gas", "The ions of SnH₄₋ₙ(NH2)ₙ, in the gas"], "method": {"structure": "The lowest form found of the neutral, a singlet, from starts that the learned potential OrbMol-v2 proposed. It was relaxed in ωB97X-D3(BJ), in PySCF.", "cross_section": "The binary-encounter-Bethe (BEB) model of Kim and Rudd (Phys. Rev. A 50, 3954), a formula with no fitted constant, on the binding and kinetic energies of Hartree–Fock orbitals from PySCF 2.15.1. Those are in def2-TZVP. The level with the largest share (97%) of the orbital that ωB97X-D3(BJ)'s ion lacks is moved to ωB97M-V's vertical ionisation energy, as is any that lies above that, and the others keep Hartree–Fock's energies, which are often too deep. The rates depend strongly on those levels, so they're rougher than the peak. It's the total over all the ions that a collision gives, but leaves out excitation followed by autoionisation. Orbitals of like energies are listed together. Atoms beyond Ne have that basis uncontracted, and SBKJC core potentials, after Huo and Kim (Chem. Phys. Lett. 319, 576). Ionisation from those cores is left out.", "on_G₀W₀'s_levels": "The same sum, on ωB97X-D3(BJ)'s orbitals in that basis, with their binding energies from PySCF's G₀W₀ (density-fitted, by analytic continuation), and with no level moved. Each estimates a band of the photoelectron spectrum, without spin–orbit coupling, though beyond about 20 eV a real band often breaks up into satellites. Levels that DFT puts deeper than 40 eV only keep DFT's energies, and are marked so. A level's make-up is Löwdin's, in the free atoms' orbitals.", "dipole_and_polarisability": "ωB97M-V without its VV10 term, in PySCF, with all electrons in x2c-TZVPPall and diffuse functions. The polarisability is the electronic part alone, from the dipole in small static fields."}, "checks_against_measurements": ["On 13 measured peak cross sections of main-group molecules (etchants, CO2 and halides of Si, Ga, Ge and Sn), BEB on Hartree–Fock's levels is off by a mean of 1.54 Å² (20.6%), and it misses the limits that were set beforehand (20% in values, 50% in their differences, and 85% of those with the right sign). Its mean signed error is -9.8%, and its largest is 3.71 Å². Its differences between related molecules are 38% off, and 10 of the 11 that are clearly not zero have the right sign. On those 13, BEB on G₀W₀'s levels is off by 22.7%, and misses the limits too. On 7 more (alcohols, oxides of nitrogen and C2H2), which are too few to judge, the two are off by 12.5% and 20.6%, or 16.1% and 19.5% with a rough value for SiMe4.", "The rates, and the cross sections away from the peak, aren't checked.", "On 240 measured photoelectron bands up to 20 eV, of 50 small closed-shell molecules with no metal (matched in order), G₀W₀ is off by a mean of 0.24 eV (1.6%) and at most 1.0 eV, which passes the limit of 3% that was set beforehand. On 58 measured first bands of closed shells, many with heavy atoms, G₀W₀ is off by a mean of 0.15 eV (1.3%) and at most 0.5 eV, which passes the limit of 3% that was set beforehand. Radicals' aren't checked.", "On 16 measured polarisabilities (of hydrides, halides, three metallocenes and OsO4), ωB97M-V is off by a mean of 0.31 Å³ (3.6%), which passes the limit of 6% that was set beforehand, as do its trends. It had no case like this one, so this counts as unchecked."], "vertical_ionisation_energy_eV": {"ωB97M-V": 9.57, "PBE0-D3(BJ)": 9.39, "r²SCAN-D4": 9.3, "B2GP-PLYP-D3(BJ)": 9.53, "CCSD(T)": 9.6}, "Hartree–Fock_orbitals_[binding_eV,kinetic_eV,electrons]": [[10.6, 35.6, 2, "moved to the ionisation energy"], [12.3, 13.0, 2], [12.4, 17.1, 2], [13.7, 30.2, 2], [17.1, 34.3, 2], [18.4, 12.9, 2], [30.0, 47.9, 2], [422.6, 602.0, 2]], "BEB_cross_section_Å²": {"10 eV": 0.0578, "12 eV": 0.341, "15 eV": 1.42, "20 eV": 3.31, "30 eV": 5.83, "50 eV": 7.55, "70 eV": 7.72, "100 eV": 7.29, "200 eV": 5.53, "500 eV": 3.13, "1000 eV": 1.87}, "its_peak": {"eV": 64, "Å²": 7.74}, "BEB_rate_coefficient_for_Maxwellian_electrons_m³_per_s": {"kT = 2 eV": {"value": 2.3e-16, "with_the_methods'_highest_and_lowest_ionisation_energies": [2.2e-16, 2.6e-16]}, "kT = 3 eV": {"value": 1.8e-15, "with_the_methods'_highest_and_lowest_ionisation_energies": [1.8e-15, 2e-15]}, "kT = 5 eV": {"value": 1.2e-14, "with_the_methods'_highest_and_lowest_ionisation_energies": [1.2e-14, 1.2e-14]}, "kT = 10 eV": {"value": 5.9e-14, "with_the_methods'_highest_and_lowest_ionisation_energies": [5.9e-14, 6e-14]}}, "on_G₀W₀'s_levels": {"G₀W₀_levels_[binding_eV,kinetic_eV,electrons,make-up]": [[9.8, 38.1, 2, "81% N 2p"], [11.9, 13.4, 2, "63% H 1s, 33% Sn 5p"], [11.9, 16.8, 2, "50% H 1s, 32% Sn 5p"], [12.9, 30.2, 2, "52% N 2p, 23% H 1s"], [16.2, 34.8, 2, "63% N 2p, 33% H 1s"], [17.2, 12.6, 2, "47% Sn 5s, 36% H 1s"], [26.2, 48.5, 2, "61% N 2s, 29% H 1s"], [391.4, 601.5, 2, "100% N 1s", "DFT's"]], "BEB_cross_section_Å²": {"10 eV": 0.027, "12 eV": 0.298, "15 eV": 1.55, "20 eV": 3.6, "30 eV": 6.25, "50 eV": 8.0, "70 eV": 8.15, "100 eV": 7.67, "200 eV": 5.8, "500 eV": 3.28, "1000 eV": 1.95}, "its_peak": {"eV": 64, "Å²": 8.17}, "BEB_rate_coefficient_for_Maxwellian_electrons_m³_per_s": {"kT = 2 eV": 2.3e-16, "kT = 3 eV": 2e-15, "kT = 5 eV": 1.3e-14, "kT = 10 eV": 6.3e-14}, "agreement": "Its first level, at 9.78 eV, is 2% above ωB97M-V's vertical ionisation energy. Its peak is 6% above that on Hartree–Fock's levels, and its rate at kT = 3 eV is 6% above theirs."}, "in_ωB97M-V": {"dipole_moment_D": 1.01, "mean_polarisability_Å³": 7.62}, "atoms_in_ωB97X-D3(BJ)_Å": "Sn 0.000 0.000 0.000; H -0.497 -1.128 -1.169; H 0.276 1.537 -0.670; H -1.180 0.111 1.234; N 1.796 -0.648 0.681; H 2.222 -0.037 1.366; H 1.775 -1.580 1.074", "run_times": ["ωB97X-D3(BJ) relaxations of a neutral species, with its vibrations, and its single points in four functionals and with spin–orbit coupling, and its ions at that structure, its Hartree–Fock orbitals and its dipole in small fields, in PySCF (7 atoms): 175 s on 4 vCPUs (AMD EPYC).", "ωB97X-D3(BJ) single points of a neutral and its cation, with the neutral's Hartree–Fock orbitals and G0W0 levels, in PySCF (7 atoms): 13 s on 4 vCPUs (Intel Xeon)."]}